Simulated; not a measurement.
{"formula": "Cs4NaPa3Se8", "space_group": "R-3m", "property": "electric field gradients and quadrupole couplings", "method": {"name": "r²SCAN+rVV10", "program": "dft", "known_error": "In our tests on 74 crystals, none a known magnet or with a U, 83 quadrupole couplings lay typically 10% from the measured ones, but small ones can be far off, and in four salts with nearly degenerate d orbitals Fe's Mössbauer splittings were mostly 1.6 to 3 times too large."}, "notes": ["The gradients are for atoms at rest. Vzz is the tensor's principal value of largest size. A coupling is the size of eQVzz/h, for the isotope's tabulated quadrupole moment Q (Stone, IAEA, INDC(NDS)-0833, 2021). A site's number counts its element's sites in the structure's order.", "Spin–orbit coupling is left out, which can move the gradients at and beside Pa. In our tests it moved some heavy elements' by next to nothing, and Bi's in Bi₂Se₃ by over half.", "The remaining notes are on the crystal's structure and ground state.", "Few compounds of Pa have been made, so a missing competing phase is likelier than usual.", "A partly filled 5f shell has several states in r²SCAN, and a calculation can end in one that is up to 0.1 eV per atom above the lowest, with another gap and another ranking of the magnetic orders.", "r²SCAN puts the filled 5f levels of protactinium too high and the empty ones too low, so the real gap may be much wider than r²SCAN's.", "r²SCAN+rVV10 can choose the wrong magnetic order, or give one to a crystal that really has none."], "caution": "The crystal's structure or ground state is in some doubt; see the notes after the results.", "structure": {"cell": {"a": 8.609, "c": 24.966}, "sites": [["Cs", "3a", 0, 0, 0], ["Cs", "9e", 0.5, 0, 0], ["Na", "3b", 0, 0, 0.5], ["Pa", "9d", 0.5, 0, 0.5], ["Se", "6c", 0, 0, 0.2305], ["Se", "18h", 0.1594, 0.8406, 0.104]], "relaxed_in": "r²SCAN+rVV10", "starting_structure": "a calculated one from the Alexandria database"}, "values": {"sites": {"Cs1": {"Vzz_1e21_V_per_m2": -16.2, "asymmetry": 0.08, "isotope": "133Cs", "quadrupole_coupling_size_MHz": 1.35, "highest_NQR_line_MHz": 0.288}, "Cs2": {"Vzz_1e21_V_per_m2": -13.4, "asymmetry": 0.18, "isotope": "133Cs", "quadrupole_coupling_size_MHz": 1.11, "highest_NQR_line_MHz": 0.238}, "Na": {"Vzz_1e21_V_per_m2": 0.24, "asymmetry": 0.2, "Vzz_axis": "at 64° to its shortest bond (to Se)", "isotope": "23Na", "quadrupole_coupling_size_MHz": 0.605, "highest_NQR_line_MHz": 0.304}, "Pa": {"Vzz_1e21_V_per_m2": null}, "Se1": {"Vzz_1e21_V_per_m2": -1.33, "asymmetry": 0.58}, "Se2": {"Vzz_1e21_V_per_m2": -2.96, "asymmetry": 0.11}}}, "ground_state": {"method": "r²SCAN+rVV10", "program": "dft", "energy_above_hull_meV_per_atom": 6, "magnetic_order": "antiferromagnetic"}, "notes_on_the_results": {"notes": ["In 10²¹ V/m², Vzz comes out as +13.7 (asymmetry 0.67) at Pa. That isn't given as a value, since the f shell may be partly filled, and this calculation can't be relied on for which of its orbitals are filled.", "The gradients are those of the magnetic state, whose order, uneven filling of the orbitals or slight distortion can give a site a gradient or an asymmetry that the structure's symmetry forbids. Where it makes a site's atoms differ, the largest is given. Vzz runs from −13.4 to −13.0 at Cs2, from +11.2 to +13.7 at Pa and from −2.96 to −1.47 at Se2. An NQR line leaves out the hyperfine field of that order, which would split it.", "The remaining notes are on the crystal's structure and ground state.", "The ground state's moments on protactinium are the spins alone, without the orbital moments that spin–orbit coupling brings. The real moments on protactinium, and their order, may be quite different, or they may vanish.", "In its magnetic order, a distortion strains the crystal by up to 0.5% and shifts atoms by up to 0.05 Å, which is averaged out in the structure that is given.", "The ground state's band edges weren't searched for again with spin–orbit coupling, so its gap with that may be too wide."]}, "run_times": {"this_property": ["r²SCAN+rVV10 single point with electric field gradients (32 atoms, 224 k-points, spin-polarised): 15 min on 32 vCPUs (Intel Xeon)."]}}